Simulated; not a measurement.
{"formula": "TlInPaCl6", "space_group": "P-31c", "property": "effective masses", "method": {"name": "r²SCAN+rVV10 without spin–orbit coupling or phonons, as the bare bands' conductivity masses, averaged over each edge's carriers at 300 K", "program": "The DFT code and BoltzTraP2 26.3.1"}, "notes": ["A carrier's mass is the harmonic mean over directions.", "The distance to the next band is the least at one k-point, among the states within 0.1 eV of the edge.", "A density-of-states mass is that of one band with both spins which would hold as many carriers.", "The moments are held in their order, which a real crystal may have lost at 300 K. Another order, even of nearly the same energy, can halve or double a heavy mass.", "Values are capped at 50 mₑ. A heavier mass is only rough, and the interpolation's noise can make it far too light.", "In reality an actinide's 5f bands are much changed by spin–orbit coupling and by correlation, which are left out, so the figures for any edge that is made of them are only a rough guide.", "The remaining notes are on the crystal's structure and ground state.", "Few compounds of Pa have been made, so a missing competing phase is likelier than usual.", "A partly filled 5f shell has several states in r²SCAN, and a calculation can end in one that is up to 0.1 eV per atom above the lowest, with another gap and another ranking of the magnetic orders.", "r²SCAN puts the filled 5f levels of protactinium too high and the empty ones too low, so the real gap may be much wider than r²SCAN's, as it was by 1.5 to 2 eV in our tests of three dioxides.", "With spin–orbit coupling a gap in r²SCAN+rVV10 is usually too narrow, so it needn't be nearer the real one than the gap without.", "r²SCAN+rVV10 can choose the wrong magnetic order, or give one to a crystal that really has none."], "caution": "Some of these results are doubtful; see the notes after them.", "values": {"electron_mass_mₑ": 32, "electron_masses_by_direction_mₑ": {"in the ab plane": 37, "along c": 25}, "electron_density_of_states_mass_mₑ": 14, "effective_density_of_conduction_states_at_300_K_per_cm3": 1.4e+21, "conduction_bottom_at": "M", "distance_to_the_next_conduction_band_of_its_spin_eV": 0.0, "distance_to_the_conduction_bottom_of_the_other_spin_eV": 0.34, "hole_mass_mₑ": "over 50", "hole_masses_by_direction_mₑ": {"in the ab plane": "over 50", "along c": "over 50"}, "hole_density_of_states_mass_mₑ": 22, "effective_density_of_valence_states_at_300_K_per_cm3": 2.5e+21, "valence_top_at": "Γ", "distance_to_the_next_valence_band_of_its_spin_eV": 0.0, "distance_to_the_valence_top_of_the_other_spin_eV": 1.74}, "structure": {"cell": {"a": 7.775, "c": 11.642}, "sites": [["Tl", "2b", 0, 0, 0], ["In", "2c", "1/3", "2/3", 0.25], ["Pa", "2d", "2/3", "1/3", 0.25], ["Cl", "12i", 0.0477, 0.3852, 0.6234]], "relaxed_in": "r²SCAN+rVV10", "starting_structure": "a calculated one from the Alexandria database"}, "ground_state": {"method": "r²SCAN+rVV10", "program": "dft", "energy_above_hull_meV_per_atom": 36, "magnetic_order": "ferromagnetic", "kind_of_order_is_decided_in_this_method": false}, "notes_on_the_results": {"notes": ["The valence band comes within 0.02 eV of its top at M too.", "Holes, whose edge lies at Γ: 3100 mₑ in the ab plane and 970 along c, with a harmonic mean of 1800. Their band comes within 0.02 eV of that edge at M, where the gap counts as direct. Their density-of-states mass, that of one band with both spins which would hold as many carriers as all their valleys do, is 21.5 mₑ. At the edge's own wavevector, the next band of its spin lies 0.01 eV lower. Among the states within 0.1 eV of the edge, that vertical distance falls to zero. The other spin's edge lies about 1.74 eV lower.", "The gap of these bands, 1.30 eV, is well under HSE06's, 3.38, so their edges may be other states than the real ones, or have other shapes.", "The interpolation failed our checks on a uniform k-mesh of 81 points, so these masses are from one of 648, with any finer points near the band edges.", "The remaining notes are on the crystal's structure and ground state.", "The ground state's moments on protactinium are the spins alone, without the orbital moments that spin–orbit coupling brings. The real moments on protactinium, and their order, may be quite different, or they may vanish.", "The magnetic order is undecided, since the lowest states are too close to rank with confidence. The spins lie 7.4 Å or more apart and hardly couple, so they would be paramagnetic at all but the lowest temperatures."], "on_the_method": {"known_error": "We have no test on magnets or on bands as narrow as its electrons' and holes', whose masses depend strongly on the functional, and whose real carriers often hop as small polarons."}}, "run_times": {"this_property": ["r²SCAN+rVV10 single point with band energies, 15 runs (18 atoms, 81 k-points, spin-polarised): from 17 s (bands at 19 k-points) to 4.3 min (bands at 320 k-points) on 16 vCPUs (Intel Xeon), summing to 22 min.", "BoltzTraP2, band interpolation and Boltzmann transport, 2 runs (18 atoms, 20 bands): 4 s (50 irreducible k-points) and 6 s (230 irreducible k-points) on 4 vCPUs (AMD EPYC).", "BoltzTraP2, band interpolation and Boltzmann transport (18 atoms, 20 bands, 1,078 irreducible k-points): 1.7 min on 32 vCPUs (Intel Xeon).", "Together these used 6.9 vCPU-hours."]}}